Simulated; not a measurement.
{"series": "Crystals of M(C8H5F3NO)(OiPr)4 (C8H5F3NO is [O-]C(=Cc1ccccn1)C(F)(F)F; OiPr is CC(C)[O-])", "what_changes": "the metal M, or the crystal's form", "about": "These values are gathered from the members' own records, and the series may have further members that aren't given here. A pair of members is compared in the methods that have both. The methods disagree on it if two put it in opposite orders, each by more than any stated margin, and it's otherwise too close to tell if one is within that margin. Signs are counted likewise. A percentage is null where the mean size is within the margin. Agreement between methods doesn't show that they're right.", "quantities": [{"quantity": "the static energy of sublimation, in kJ/mol", "methods_and_checks": ["Plane-wave PAW DFT in VASP 6.6.1, at 520 eV, without spin–orbit coupling. rev-vdW-DF2 relaxed the crystal, with its cell and in its starting symmetry unless a mode at Γ proved clearly unstable, and the free molecule. r²SCAN-D4, r²SCAN+rVV10 and, in all but the dearest crystals, PBE0-D4 are single points on those structures. The compound is taken to stay this crystal and to evaporate whole: melting, other crystal forms, the loss of a ligand and decomposition weren't calculated, so a value doesn't show that it can be sublimed. In a check against measurements, rev-vdW-DF2 met our marks for enthalpies and temperatures, but missed our mark for changes between like compounds. They're mostly halides, carbonyls, cyclopentadienyls and β-diketonates, with no amide or alkoxide. Some vibrations, single points and gases' shapes were redone after its first scores. On 69 measured crystals the enthalpy's mean error was 13% in rev-vdW-DF2, 13% in r²SCAN-D4, 19% in r²SCAN+rVV10 and 11% in PBE0-D4, with biases of +8%, +3%, +17% and +3%. Part of that is the measurements', as two of one compound differ by 13% on average, in the 39 that have several. In rev-vdW-DF2 the change between 92 like pairs was off by 14 kJ/mol (81% of its mean size), with the right sign in 40 of the 53 changes of 10 kJ/mol or more. On 29, the kelvins at which a measured pressure is reached were off by 8%, 12%, 8% and 12%, in that order of methods, and the pressures by a mean 1.0, 1.6, 1.0 and 1.7 powers of ten. For the 16 metal-organics, hypothetical packings included, log10 of the calculated pressure over the measured one averaged +1.2, +1.9, +0.1 and +2.4, and 9 M(acac)3's entropies of sublimation were 12 to 20% too high, which r²SCAN+rVV10's high enthalpies offset. Hypothetical packings were off by 24% in 25 enthalpies and 15% in 6 temperatures, in rev-vdW-DF2. The worst temperature, ZrBr4's, was off by -44%."], "members": [{"member": "Nb(C8H5F3NO)(OiPr)4 in P2_1/c, COD 7017920", "rev-vdW-DF2": 139.2, "r²SCAN-D4": 124.0, "r²SCAN+rVV10": 146.1, "PBE0-D4": 118.0}, {"member": "Ta(C8H5F3NO)(OiPr)4 in P2_1/c, hypothetical, packed as its analogue in COD 7017920", "rev-vdW-DF2": 141.9, "r²SCAN-D4": 126.4, "r²SCAN+rVV10": 148.5, "PBE0-D4": 120.5}], "agreement": {"margin": 2.0, "all methods": {"on_each_member's_sign": {"agree": 2, "disagree": 0}, "on_each_pair's_order": {"agree": 1, "disagree": 0}}, "r²SCAN-D4 against rev-vdW-DF2": {"on_each_member's_sign": {"agree": 2, "disagree": 0}, "on_each_pair's_order": {"agree": 1, "disagree": 0}, "mean_difference": -15.3, "mean_absolute_difference_as_percent_of_the_mean_size": 10.9, "mean_absolute_difference_in_changes_between_members_as_percent_of_their_mean_size": 11.1}, "r²SCAN+rVV10 against rev-vdW-DF2": {"on_each_member's_sign": {"agree": 2, "disagree": 0}, "on_each_pair's_order": {"agree": 1, "disagree": 0}, "mean_difference": 6.75, "mean_absolute_difference_as_percent_of_the_mean_size": 4.8, "mean_absolute_difference_in_changes_between_members_as_percent_of_their_mean_size": 11.1}, "PBE0-D4 against rev-vdW-DF2": {"on_each_member's_sign": {"agree": 2, "disagree": 0}, "on_each_pair's_order": {"agree": 1, "disagree": 0}, "mean_difference": -21.3, "mean_absolute_difference_as_percent_of_the_mean_size": 15.2, "mean_absolute_difference_in_changes_between_members_as_percent_of_their_mean_size": 7.4}}}]}